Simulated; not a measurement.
{"formula": "La3Y", "space_group": "C2/m", "property": "Bader charges", "method": {"name": "r²SCAN, with Bader's analysis of the density", "program": "our DFT code", "known_error": "In our tests on over 100 crystals, our DFT code's and VASP's mean charges of an element differed by 0.01 e in the median, and by about 0.3 e at most, in perchlorates, where our DFT code's match a calculation with all the electrons."}, "notes": ["A Bader charge is not an oxidation state: in a salt it's usually smaller, and in an alloy it also counts how the atoms share the space.", "Our own script averages the atoms' charges, and gives any maximum of the density on a bond between two like atoms of a non-metal or metalloid to those atoms.", "Electrons between the atoms, as in an electride, count as an atom's unless the density has a maximum there."], "caution": "The crystal's structure or ground state is in some doubt; see the notes after the results.", "values": {"mean_charges_e": {"La": -0.04, "Y": 0.11}, "mean_basin_volumes_Å3": {"La": 37.4, "Y": 33.4}}, "structure": {"cell": {"a": 12.401, "b": 3.724, "c": 6.404, "beta": 99.93}, "sites": [["La", "2a", 0, 0, 0], ["La", "4i", 0.2494, 0, 0.7471], ["Y", "2d", 0, 0.5, 0.5]], "relaxed_in": "r²SCAN", "starting_structure": "a calculated one from the Alexandria database"}, "ground_state": {"method": "r²SCAN", "program": "our DFT code", "energy_above_hull_meV_per_atom": 19, "magnetic_order": "antiferromagnetic"}, "notes_on_the_results": {"notes": ["The remaining notes are on the crystal's structure and ground state.", "Another structure of this formula, one built by analogy with a form of Nd₃Y, in space group P-6m2, lies 13 meV per atom below the crystal.", "DFT often gives a metal weak moments that the real one lacks, so this one's may not be real."]}, "run_times": {"this_property": ["Our DFT code, r²SCAN single point with Bader charges, 2 runs (8 atoms, 768 k-points, spin-polarised): 2.7 to 2.9 min each on 16 vCPUs (Intel Xeon)."]}}